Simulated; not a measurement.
{"formula": "KAgHgBr6", "space_group": "P1", "property": "spin–orbit splittings at the band edges", "method": {"name": "r²SCAN with spin–orbit coupling", "program": "dft", "known_error": "In our tests on 11 semiconductors with no atom heavier than tellurium, r²SCAN's split-off energies were typically 5% under the measured ones (in Carrier and Wei, arXiv:cond-mat/0403409), while its gaps are usually too narrow, and its spin splittings have had only one test against measurement (Sakano et al., arXiv:1205.3005)."}, "notes": ["The bands, and so the gap, were made self-consistent with spin–orbit coupling, with no atom moved.", "Coordinates of k are in the reciprocal axes of the conventional cell.", "The remaining notes are on the crystal's structure and ground state.", "The gap of a halide in r²SCAN+rVV10 is typically 25 to 35% too narrow, by our tests."], "caution": "The crystal's structure or ground state is in some doubt; see the notes after the results.", "structure": {"cell": {"a": 5.227, "b": 7.322, "c": 7.73, "alpha": 78.55, "beta": 84.23, "gamma": 74.64}, "sites": [["K", "1a", 0, 0, 0], ["Ag", "1a", 1.0076, 0.5452, 0.4315], ["Hg", "1a", 0.5042, 0.0489, 0.5102], ["Br", "1a", 0.3224, 0.4998, 0.1089], ["Br", "1a", 0.4175, 0.2179, 0.7659], ["Br", "1a", 0.6606, 0.6177, 0.9027], ["Br", "1a", 0.5613, 0.8441, 0.2797], ["Br", "1a", 1.0278, 0.7539, 0.6628], ["Br", "1a", 0.9437, 0.2353, 0.353]], "relaxed_in": "r²SCAN+rVV10", "starting_structure": "a calculated one from the Alexandria database"}, "values": {"r²SCAN_gap_without_the_coupling_eV": 1.81, "r²SCAN_gap_with_the_coupling_eV": 1.76, "valence_top_at": "near k = (0.49, 0.29, 0.36)", "conduction_bottom_at": "near k = (0.17, 0.12, −0.27)", "valence_spin_splitting_meV": 28, "valence_spin_splitting_coefficient_α_eV_Å": 0.22, "conduction_spin_splitting_meV": 11}, "ground_state": {"method": "r²SCAN+rVV10", "program": "dft", "energy_above_hull_meV_per_atom": 57, "magnetic_order": "none"}, "notes_on_the_results": {"notes": ["Without the coupling, neither edge is a threefold level that lies clear of the other bands, so no split-off energy is given.", "Spins at the valence edge: the band's two branches lie 28 meV apart. The edge lies 0.198 Å⁻¹ from the zone-boundary point k = (0.5, 0.5, 0.5), where time reversal makes them meet, and 10 meV higher than the band there. Near that point they part by 2αk, with a linear coefficient α of 0.22 eV Å roughly along [3 1 −1], 0.12 roughly along [1 0 2], and next to nothing at right angles to both. The edge's offset is partly in a direction with less splitting, and parts the levels only as 0.074 Å⁻¹ would at the largest α. The spins turn the opposite way to k as k goes round the point, in Dresselhaus's pattern. Their component along any one axis makes up at most 80% of their squared length, with each direction of k weighted by its splitting squared. Rashba's pattern makes up 4% of the spins' squared length, with the same weights.", "Spins at the conduction edge: the band's two branches lie 11 meV apart, with their spins along [2 −3 0]. The edge is a valley away from the k-points at which time reversal makes them meet, so it has no linear coefficient. Of such points the band comes nearest to the edge at the zone-boundary point k = (0, 0, 0.5), 47 meV higher, near which its branches part by 2αk, with α of 0.05 eV Å roughly along [3 0 −1], under 0.05 roughly along [1 −3 −1], and next to nothing at right angles to both.", "The remaining notes are on the crystal's structure and ground state.", "The crystal's relaxation moved far from the starting structure."]}, "run_times": {"this_property": ["r²SCAN single point (9 atoms, 40 k-points): 16 s on 4 vCPUs (Intel Xeon).", "r²SCAN single point (9 atoms, 140 k-points): 15 s on 16 vCPUs (Intel Xeon).", "r²SCAN single point with band energies (9 atoms, 40 k-points, bands at 156 k-points): 13 s on 16 vCPUs (AMD EPYC).", "r²SCAN single point with band energies (9 atoms, 40 k-points, bands at 54 k-points): 34 s on 4 vCPUs (Intel Xeon).", "r²SCAN+SOC single point with band energies (9 atoms, 40 k-points, with a search for the band edges over many further k-points): 68 s on 16 vCPUs (Intel Xeon).", "Together these used 29 vCPU-minutes."]}}